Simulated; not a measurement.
{"formula": "MgNi2RhN", "space_group": "P4/mmm", "property": "relaxed structure and formation energy", "method": {"name": "r²SCAN", "program": "dft", "known_error": "On compounds other than oxides and halides in our tests, it missed measured formation enthalpies by 0.06 eV per atom and volumes by 1.6% on average. Its competing phases and elements may have used any of our builds. Put on one zero, their energies agreed within 0.13 meV per atom in nine of ten, but about one magnetic run in fifty ended in another state."}, "notes": ["A learned potential took the relaxation's first steps, and DFT finished it. No distortion of lower symmetry was looked for, except any that an order of spins or orbitals brings, so the crystal may be unstable against one.", "The hull is built from a list of measured and predicted phases of these elements, in the same method. Most of those were relaxed by a learned potential and then loosely by DFT, which in a few left the potential's cell as it was.", "In our tests the cohesive energies of 22 transition metals missed by 0.4 eV per atom on average, and a compound carries its elements' errors in proportion.", "The states at the Fermi level are averaged over about 0.1 eV.", "Our list of phases has no other structure of this formula, so none was compared."], "structure": {"cell": {"a": 3.765, "c": 4.086}, "sites": [["Mg", "1a", 0, 0, 0], ["Ni", "2e", 0, 0.5, 0.5], ["Rh", "1c", 0.5, 0.5, 0], ["N", "1d", 0.5, 0.5, 0.5]], "relaxed_in": "r²SCAN", "before_relaxation": {"source": "a calculated one from the Alexandria database", "space_group": "P4/mmm", "cell": {"a": 3.799, "c": 4.123}, "sites": [["Mg", "1a", 0, 0, 0], ["Ni", "2e", 0, 0.5, 0.5], ["Rh", "1c", 0.5, 0.5, 0], ["N", "1d", 0.5, 0.5, 0.5]]}}, "values": {"formation_energy_eV_per_atom": -0.195, "energy_above_hull_meV_per_atom": 114, "cohesive_energy_eV_per_atom": 4.44, "band_gap_eV": 0.0, "states_at_fermi_level_per_eV_per_atom": 0.79, "unenhanced_sommerfeld_coefficient_mJ_per_K2_per_mol_of_atoms": 1.87, "density_g_per_cm3": 7.41, "volume_Å3_per_atom": 11.59, "magnetic_order": "none", "dimensions_of_bonding": 3, "is_polar": false, "nearest_neighbours_Å": {"Ni–N": 1.88, "Rh–N": 2.04, "Mg–Rh": 2.66}, "neighbours": {"Mg": "4 Rh at 2.66 Å and 8 Ni at 2.78 Å [cuboctahedron]", "Ni": "2 N at 1.88 Å (180° apart), 4 Ni at 2.66 Å, 4 Mg at 2.78 Å and 4 Rh at 2.78 Å", "Rh": "2 N at 2.04 Å (180° apart), 4 Mg at 2.66 Å and 8 Ni at 2.78 Å", "N": "4 Ni at 1.88 Å and 2 Rh at 2.04 Å [NNi₄Rh₂ octahedron]"}, "shortest_distances_of_other_pairs_Å": {"Mg–Mg": 3.77, "Rh–Rh": 3.77}, "lowest_mixture_of_other_formulas": [{"formula": "Ni4Rh", "space_group": "I4/m", "share_of_atoms": 0.5, "formation_energy_eV_per_atom": -0.002, "structure_is_from": "Alexandria"}, {"formula": "Mg3N2", "space_group": "Ia-3", "share_of_atoms": 0.333, "formation_energy_eV_per_atom": -0.922, "structure_is_from": "the Materials Project"}, {"formula": "Rh", "share_of_atoms": 0.1}, {"formula": "N2", "space_group": "Pa-3", "share_of_atoms": 0.067, "formation_energy_eV_per_atom": -0.016, "structure_is_from": "the Materials Project"}], "energy_above_that_mixture_meV_per_atom": 114}, "notes_on_the_results": {"notes": ["The formation energy is relative to hcp Mg, ferromagnetic fcc Ni, fcc Rh and N₂ molecules.", "No lower state came from starting with parallel or opposed spins. The first, coarse run had moments, which died in the relaxation."]}, "run_times": {"relaxation_and_ground_state": ["The learned potential PET-OMat, first guess at the structure, which DFT may not use (5 atoms): 7 s on 4 vCPUs (AMD EPYC).", "r²SCAN single point, 11 runs: from 8 s (5 atoms, 864 k-points, light settings) to 34 s (10 atoms, 384 k-points, spin-polarised, light settings) on 4 vCPUs (Intel Xeon), summing to 2.9 min.", "r²SCAN relaxation, 3 runs (5 atoms): from 25 s (1,452 k-points, 4 steps) to 33 s (600 k-points, spin-polarised, 5 steps) on 4 vCPUs (Intel Xeon), summing to 89 s.", "r²SCAN single point with band energies (5 atoms, 768 k-points, bands at 333 k-points): 9 s on 4 vCPUs (Intel Xeon).", "Together these used 19 vCPU-minutes."]}}